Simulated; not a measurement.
{"formula": "K2CdSb(SH)S3", "space_group": "P-1", "property": "lattice thermal conductivity", "of": {"temperature_K": 300}, "method": {"name": "the phonons' Boltzmann equation with three-phonon, four-phonon and isotope scattering, and wave-like tunnelling between branches, on forces from r²SCAN+rVV10", "program": "The DFT code, phono3py 4.13 and FourPhonon 1.3, with our own scripts for the force constants", "known_error": "In our tests near 300 K, some in PBEsol, crystals that were too anharmonic for this method or had imaginary modes came out at 0.3 to 4 times the measured value."}, "notes": ["The crystal is taken as perfectly ordered, and any mixing of its elements on one kind of site, as in a solid solution, would usually lower the conductivity, and greatly if their masses differ widely.", "An element's sites are numbered in the order in which the structure lists them.", "Wavevectors q are in the reciprocal axes of the conventional cell.", "The values leave out spin–orbit coupling.", "The remaining notes are on the crystal's structure and ground state.", "The gap in r²SCAN+rVV10 is typically 20 to 30% too narrow, by our tests."], "caution": "Some of these results are doubtful; see the notes after them.", "structure": {"cell": {"a": 7.195, "b": 7.477, "c": 8.756, "alpha": 77.16, "beta": 88.62, "gamma": 87.39}, "sites": [["K", "2i", 0.203, 0.1533, 0.0564], ["K", "2i", 0.2613, 0.8798, 0.5741], ["Cd", "2i", 0.2591, 0.6157, 0.2042], ["Sb", "2i", 0.2605, 0.3786, 0.6146], ["H", "2i", 0.3842, 0.6365, 0.8766], ["S", "2i", 0.0012, 0.1841, 0.7065], ["S", "2i", 0.2064, 0.602, 0.9217], ["S", "2i", 0.3133, 0.2923, 0.362], ["S", "2i", 0.4892, 0.1658, 0.7631]], "relaxed_in": "r²SCAN+rVV10", "starting_structure": "a calculated one from the Open Quantum Materials Database"}, "values": {"conductivity_W_per_m_K": null}, "ground_state": {"method": "r²SCAN+rVV10", "program": "dft", "energy_above_hull_meV_per_atom": 0, "magnetic_order": "none"}, "notes_on_the_results": {"notes": ["The conductivity isn't settled, since the calculation gives its phonons a mean width of 14.3% of their frequencies, which is too wide for the method, whose limit is 8%. That width may be the method's error, since the crystal has stiff bonds, with phonons up to 2616 cm⁻¹, and where such bonds swing, as in a molecular ion, this method can overstate four-phonon scattering. Without four-phonon scattering, whose calculated rates are unsure once they are so high, the mean width would be 3.6%. The fitted force constants give no imaginary phonon.", "The solution itself came to 0.84 W/(m K), as a mean over directions. That and the figures below may be far off, and count as no values. In our tests, crystals that were too anharmonic mostly came out at 0.4 to 0.9 times their measured conductivities, but CuI at 4 times. The force constants were fitted to the forces in 142 randomly displaced supercells, with Born charges found by perturbation theory with r²SCAN.", "By direction, the solution came to 1.27 W/(m K) along a, 0.54 along b and 0.67 along c, and its principal values are 0.52, 0.70 and 1.30. The lowest lies 16° from b.", "The heat capacity is 1.45 MJ/(m³ K). In displacements as large as classical thermal motion's, the cubic forces are 25% of the harmonic ones. The strongest bonds set that figure, which says little of a loosely held atom. Over all the modes, most of which carry little heat, the phonons' widths are on average 14.3% of their frequencies, and would be 3.6% without four-phonon scattering. Four-phonon collisions make 19% of the scattering of those that carry the heat.", "Half of the heat is carried by phonons below 25 cm⁻¹, and nine tenths below 82, in a spectrum that reaches 2616 and whose widest gap runs from 567 to 2614. Half is carried by free paths of over 14 nm, in modes that hold 0.47% of the heat capacity. Half is carried by phonons that are faster than 1.7 km/s, and half by those that live longer than 7.6 ps. These medians follow whichever modes still carry the heat, so more scattering can raise them. Those figures are of the mean over directions. In the worst one, half of the heat is carried by modes that hold 0.21% of the heat capacity, and the carriers' velocities have a median component that way of 1.3 km/s, and their lifetimes a median of 8.6 ps. In the best, those are 0.40%, 1.3 km/s and 6.6 ps.", "By frequency, in steps of 20 cm⁻¹ from zero, the shares of the heat are 32, 43, 11, 4, 3, 2 and 1%, with 4% above 140. By branch, counted from the lowest at each wavevector, the first 6 carry 23, 30, 26, 4, 1 and 1%, and the other 48 together 15%.", "These are the 8 modes with the largest shares of the heat on this mesh of 441 wavevectors, each with its number of equivalent wavevectors, its frequency, speed and lifetime, and their joint share: branch 3 at q = (1/9, 0, 0), ×2, 20 cm⁻¹, 3.6 km/s, 34 ps, 6.3%; branch 3 at q = (0, 1/7, 0), ×2, 23 cm⁻¹, 3.4 km/s, 13 ps, 2.7%; branch 3 at q = (0, 0, 1/7), ×2, 21 cm⁻¹, 3.6 km/s, 12 ps, 2.5%; branch 2 at q = (1/9, 0, 1/7), ×2, 17 cm⁻¹, 2.1 km/s, 30 ps, 1.8%; branch 2 at q = (0, 1/7, 0), ×2, 12 cm⁻¹, 1.7 km/s, 30 ps, 1.7%; branch 2 at q = (0, 0, 1/7), ×2, 10 cm⁻¹, 1.9 km/s, 30 ps, 1.7%; branch 3 at q = (0, 1/7, 1/7), ×2, 25 cm⁻¹, 3.1 km/s, 10 ps, 1.7%; branch 1 at q = (1/9, 0, 0), ×2, 8 cm⁻¹, 1.7 km/s, 41 ps, 1.7%. The modes nearest Γ also stand for the longer waves that the mesh misses, so their shares, and those of the lowest frequencies, depend on the mesh. The four-phonon rates are sampled at random, so the lifetime and share of a mode that is scattered mostly that way can be far off.", "It would be 20% higher without four-phonon scattering, the same with one isotope of each element, and the same by relaxation times, which treat every collision as resisting the flow. Tunnelling between modes gives 45% of it, or 0.38 W/(m K), which is left out of the shares of the heat above. Our own correction for the longest sound waves, which phono3py's mesh samples poorly, gives 9% of the conductivity. In grains of 100 nm, whose walls scatter every phonon, it is 0.74 W/(m K), or 88% as much. That includes 0.38 W/(m K) of tunnelling, which was calculated again with the walls' scattering added to the modes' widths. Of the heat in those grains, tunnelling aside, half is carried below 29 cm⁻¹ and nine tenths below 94, and the lowest three branches carry 73%. With tunnelling, the conductivity within such a grain is 1.14 W/(m K) along a, 0.46 along b and 0.60 along c. Tunnelling isn't calculated again for the mean values without four-phonon scattering and with one isotope of each element, but is held at 0.38 W/(m K).", "By the fitted force constants, the lowest optical mode at Γ is 40 cm⁻¹, with 50% of its kinetic energy on Cd, 22% on Sb and 21% on S (11% on S4); and the lowest mode of the waves that double the cell, at q = (0, 0, 1/2), is 26 cm⁻¹, moving the atoms mostly along a, with 36% of its kinetic energy on Cd, 30% on Sb, 23% on S and 11% on K. Under 40 cm⁻¹ the fit can be off by tens of cm⁻¹, and can hide a weak instability. A mode can be low because its atoms are heavy, so these shares needn't show which atom is held most loosely.", "At 300 K its phonons are strongly damped. Heat then also shifts their frequencies, which is left out, and can change the value by a third or more. The widths and the four-phonon share may be too high, and the conductivity too low, since the crystal has stiff bonds, with phonons up to 2616 cm⁻¹, and where such bonds swing, as in a molecular ion, this method can overstate four-phonon scattering. Hydrogen's zero-point motion is large, and its effect on the force constants is left out. In our test, r²SCAN gave LiH 1.5 times its measured conductivity, and NaH 3 times a pressed pellet's.", "A separate calculation of its harmonic spectrum, by frozen waves, found no imaginary mode at its own wavevectors."]}, "run_times": {"this_property": ["Drawing of randomly displaced supercells: 2 s on 4 vCPUs (AMD EPYC).", "r²SCAN+rVV10 single point, 146 runs: from 7 s (54 atoms, 4 k-points) to 36 s (90 atoms, 9 k-points) on 16 vCPUs, summing to 39 min.", "r²SCAN DFPT permittivity and Born charges with their ground state (18 atoms, 24 k-points, further k-points of its own for the field's response): 34 s on 16 vCPUs (AMD EPYC).", "phono3py and FourPhonon, phonon Boltzmann transport with three-phonon scattering and randomly sampled four-phonon processes, after a fit of force constants to given forces (18 atoms, 441 three-phonon q-points): 13 min on 16 vCPUs (AMD EPYC).", "Together these used 14 vCPU-hours."]}}